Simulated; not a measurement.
{"material": "amorphous Hf₇₀Y₂₂Sr₈ oxide", "nominal_atomic_percent": {"Hf": 24.91, "O": 64.41, "Sr": 2.85, "Y": 7.83}, "how_its_cells_were_made": "The learned potential PET-MAD-S 1.6 cooled 6 melts of about 101 atoms (starting temperature 4100 to 4500 K) at 90 to 99 K/ps, with its pressure corrected to DFT's, to 45% of their starting temperature, and then to 300 K in a few ps. VASP, in r²SCAN+rVV10 without spin, then relaxed each glass's atoms and volume at 0 K. Springs kept the hot anions from pairing. So fast a quench leaves more disorder than a real glass has, and the composition may really crystallise or unmix.", "cell": "Number 4 of 6. One cell's values scatter about the glass's.", "atoms_in_the_cell": {"Hf": 25, "O": 65, "Sr": 3, "Y": 8}, "structure": {"method": "A learned potential's quench, last relaxed in r²SCAN+rVV10 by our DFT code.", "cubic_cell_side_angstrom": 10.987, "positions_angstrom": {"Hf": [[2.68, 4.08, 7.24], [3.6, 7.29, 7.17], [4.96, 4.75, 4.45], [2.19, 0.97, 1.93], [6.28, 4.77, 7.73], [4.92, 10.21, 7.75], [4.15, 5.53, 10.01], [5.5, 0.76, 1.89], [9.38, 8.54, 4.19], [10.14, 0.15, 5.89], [0.06, 6.41, 6.33], [7.25, 1.21, 8.4], [3.52, 7.28, 2.13], [1.98, 0.91, 7.4], [9.64, 0.54, 2.77], [8.24, 5.4, 4.74], [3.89, 1.25, 4.61], [7.59, 3.49, 2.04], [2.76, 9.9, 10.18], [10.81, 6.02, 2.43], [8.93, 4.61, 10.43], [2.75, 4.05, 1.59], [3.94, 2.19, 9.92], [5.56, 8.69, 0.29], [8.26, 10.12, 10.45]], "O": [[7.46, 8.13, 10.87], [8.51, 3.48, 5.08], [5.0, 6.71, 0.3], [3.76, 10.97, 2.87], [2.74, 2.54, 5.94], [7.06, 10.1, 8.7], [1.34, 7.42, 2.2], [6.04, 0.62, 6.81], [1.08, 0.06, 9.12], [10.77, 9.82, 3.31], [9.03, 2.98, 0.61], [9.58, 10.71, 0.91], [1.42, 10.59, 0.71], [2.27, 2.7, 8.62], [2.87, 8.89, 8.22], [3.52, 8.88, 0.84], [8.73, 1.05, 6.85], [1.74, 7.49, 6.29], [0.18, 1.63, 2.07], [3.11, 2.67, 3.04], [7.71, 7.44, 4.2], [9.74, 9.05, 9.69], [3.78, 5.39, 6.05], [5.68, 8.06, 2.25], [5.76, 0.51, 3.95], [1.96, 2.52, 0.44], [8.54, 10.41, 4.47], [9.48, 7.76, 2.18], [8.84, 0.94, 9.64], [3.68, 7.86, 3.97], [6.43, 5.43, 5.84], [5.24, 2.89, 4.93], [3.56, 0.48, 8.74], [4.56, 3.9, 8.44], [5.82, 2.65, 1.77], [10.26, 5.83, 0.38], [10.31, 3.65, 9.27], [9.04, 5.03, 2.81], [4.22, 3.86, 0.08], [3.89, 0.79, 0.48], [0.25, 1.84, 6.71], [1.83, 0.82, 4.08], [4.76, 9.49, 9.67], [3.53, 10.95, 6.15], [10.72, 6.88, 8.25], [7.95, 1.62, 2.84], [2.61, 5.82, 8.54], [6.63, 4.96, 3.32], [7.74, 5.36, 8.95], [1.33, 8.3, 10.22], [3.89, 5.32, 2.79], [2.52, 5.75, 0.37], [7.38, 3.09, 7.59], [5.09, 8.54, 6.65], [9.93, 8.71, 6.18], [10.16, 1.5, 4.47], [1.04, 4.46, 2.74], [5.84, 1.74, 9.66], [10.4, 6.63, 4.4], [5.17, 6.45, 8.41], [0.91, 10.38, 6.52], [7.35, 4.95, 0.65], [6.61, 10.46, 0.84], [9.14, 5.6, 6.54], [0.81, 4.54, 6.37]], "Sr": [[5.78, 9.05, 4.39], [8.15, 7.68, 8.25], [1.95, 9.34, 4.52]], "Y": [[0.02, 8.95, 0.96], [10.76, 1.67, 10.67], [0.95, 2.77, 4.38], [0.9, 6.18, 9.93], [9.64, 3.35, 7.13], [7.45, 6.78, 1.85], [0.48, 9.01, 8.2], [7.27, 1.62, 5.11]]}}, "density": {"method": "The volume that VASP's r²SCAN+rVV10 gave after the learned potential's quench.", "known_error": "It was 4% from the measured density (root mean square) in 45 oxide glasses and dense films.", "g_per_cm3": 8.11}, "thermal_conductivity": {"method": "Calculated by the harmonic theory of Allen and Feldman, in r²SCAN+rVV10 without spin, by our plane-wave PAW DFT code. That relaxed the cell's atoms again at its volume, to 0.003 eV/Å, and found its force constants by perturbation theory, at 500 eV and Γ. They were interpolated to 4×4×4 wavevectors, with the long-ranged forces of the Born charges. A mode's diffusivity sums its couplings to the others by the heat flux, and we gave that sum's delta function a Gaussian's standard deviation of 1 meV, which is four spacings of the lower half of the modes. The modes have Bose–Einstein statistics, and the structure is frozen at every temperature. Anharmonicity, the long free paths of sound waves, any electrons' heat and a film's interfaces are left out.", "known_error": "It usually reads low, and it failed its check on films. For about 55 bulk oxide glasses at room temperature, it gave a median 0.8 of the measured value, and 0.65 to 1.1 for eight in ten. About a quarter of those were measured as diffusivities, which we multiplied by our own heat capacities. For 19 oxide and nitride films the median was 0.8 too, but that range was 0.5 to 1.6, and it predicted the changes between one laboratory's films no better than assuming none. In–Zn and In–Ga–Zn oxides read 0.45 to 0.75, and no oxide of Hf or Zr could be checked. Other temperatures are nearly unchecked, and the cold values can be much lower still, as Si₃N₄'s was at 100 K.", "cautions": ["Some of these results are doubtful; see the notes after them."], "at_300_k_w_per_m_k": 0.805, "along_x_y_and_z_at_300_k_w_per_m_k": [0.82, 0.764, 0.831], "by_temperature_w_per_m_k": {"100 K": 0.42, "150 K": 0.568, "200 K": 0.676, "250 K": 0.752, "300 K": 0.805, "400 K": 0.87, "500 K": 0.906, "600 K": 0.927}, "notes_on_the_results": {"cautions": ["In this cell, some interpolated modes away from Γ are imaginary, and are left out."]}}, "dielectric_response": {"method": "Perturbation theory in r²SCAN+rVV10 by our DFT code, on a shifted 2×2×2 mesh, with the ions' part from the harmonic modes at Γ. One soft mode can dominate that part in a cell.", "known_error": "These weren't themselves checked against measurements. In 356 oxide cells both constants were a median 2% above those of a method in VASP, whose static constant erred by about 25% against measured oxides. That one was 1.6 to 1.8 times too high for five of nine films with much La or Zr, and only 0.4 to 0.6 of the four highest measured constants, those of Nb₂O₅, SrTa₂O₆, LaLuO₃ and a bismuth borate.", "electronic_dielectric_constant": 4.14, "static_dielectric_constant": 22.3, "mean_born_charges_e": {"Hf": 4.83, "O": -2.46, "Sr": 2.66, "Y": 3.89}}, "run_times": ["r²SCAN+rVV10 relaxation, perturbation theory with a field and Allen–Feldman sums in our DFT code (101 atoms): 779 s on 16 vCPUs (AMD EPYC)."]}